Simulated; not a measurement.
{"formula": "Hf4VSn3", "space_group": "I4/mcm", "property": "orbital make-up of the electronic states", "method": {"name": "r²SCAN, with Löwdin's projections of the states", "program": "our DFT code", "known_error": "In our tests on 61 crystals, our DFT code and VASP agreed within 0.05 eV on a centre and 1 point on a share nine times in ten, but another choice of orbitals often changes a share by 10 to 60% of itself, and typically moves a centre by 0.1 eV, or by 0.3 for an early metal's d and 0.7 for a metal's p."}, "notes": ["Our DFT code projects the states on free atoms' orbitals, made orthogonal by Löwdin's method, and our own script averages over energy, so counts and shares are approximate.", "A shell's centre is the mean energy of the middle 80% of its filled states, over all its element's atoms, and its marks are the means around their 10% and 90% points. Its count includes its share of the bonds, so a formally empty shell has one too.", "Energies are from the Fermi level, and states are counted down to −17 eV. A shell may have gaps between its marks, so its centre is a mean and needn't be a level. Weight in a distant band can pull a mark far out, and the centre too.", "Densities of states are of both spins, and are converged to about 5%, except beside narrow peaks and in dips. Those at the Fermi level are averaged over about 0.1 eV, so beside a steep edge they take in its tail.", "The rest of the states lies in shells that aren't named, such as most elements' outer s, or in no orbital, as between the atoms. Most metals' empty p shells aren't projected on, so their neighbours' counts and shares take in part of that weight.", "These states are calculated without spin–orbit coupling, which would split Hf 5d and Sn 5p.", "The remaining notes are on the crystal's structure and ground state.", "r²SCAN can give a metal moments that are too large, or that the real one lacks, and can choose the wrong order."], "structure": {"cell": {"a": 10.99, "c": 5.514}, "sites": [["Hf", "16k", 0.0803, 0.2237, 0], ["V", "4b", 0, 0.5, 0.25], ["Sn", "4a", 0, 0, 0.25], ["Sn", "8h", 0.1575, 0.6575, 0]], "relaxed_in": "r²SCAN", "starting_structure": "a calculated one from the Alexandria database"}, "values": {"filled_shells": {"Hf 5d": {"electrons_per_atom": 3.2, "centre_eV": -1.93, "lower_mark_eV": -5.8, "upper_mark_eV": -0.3}, "V 3d": {"electrons_per_atom": 3.9, "centre_eV": -1.41, "lower_mark_eV": -3.1, "upper_mark_eV": -0.5}, "Sn 5s": {"electrons_per_atom": 1.2, "centre_eV": -8.28, "lower_mark_eV": -10.2, "upper_mark_eV": -4.8}, "Sn 5p": {"electrons_per_atom": 3.0, "centre_eV": -3.23, "lower_mark_eV": -6.0, "upper_mark_eV": -1.6}}, "states_at_the_fermi_level_per_eV_per_atom": 0.52, "mean_states_per_eV_per_atom_in_ranges_from_the_fermi_level": {"−1.5 to 0 eV": 0.83, "−0.3 to 0 eV": 0.6, "0 to 0.3 eV": 0.6, "0 to 1.5 eV": 0.64}, "shares_at_the_fermi_level_percent": {"Hf 5d": 64, "V 3d": 21, "Sn 5p": 7, "Sn 5s": 1, "the rest": 7}, "states_at_the_fermi_level_per_eV_per_atom_of_its_element": {"Hf 5d": 0.67, "V 3d": 0.9, "Sn 5s": 0.009, "Sn 5p": 0.099}}, "ground_state": {"method": "r²SCAN", "program": "our DFT code", "energy_above_hull_meV_per_atom": 56, "magnetic_order": "antiferromagnetic"}, "notes_on_the_results": {"notes": ["Within 1.5 eV of the Fermi level the density of states, per eV and atom and averaged over about 0.1 eV, is highest (1.27) at −1.15 eV. It stays above half of that from −1.38 to −0.73 eV. Within 1.5 eV of the Fermi level it is lowest (0.29) at the lower end of that range."]}, "run_times": {"this_property": ["Our DFT code, r²SCAN single point with density of states (16 atoms, 7×7×7 k-mesh, 13×13×13 k-mesh for the density of states, spin-polarised): 11 min on 16 vCPUs (Intel Xeon)."]}}